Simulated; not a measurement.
{"formula": "CrGe2Br6", "space_group": "C2/m", "property": "magnetic ground state among collinear orders", "method": {"name": "r²SCAN+U+rVV10 (U = 1 eV on Cr)", "program": "dft", "known_error": "On oxides and halides with a U in our tests, it told rightly whether a magnet has a net moment or is an antiferromagnet in 158 of 184, missed measured ordered moments by 0.3 μB on average, and gave an order to 10 of 11 that really have none. Its competing phases and elements may have used any of our builds. Put on one zero, their energies agreed within 0.13 meV per atom in nine of ten, but about one magnetic run in fifty ended in another state."}, "notes": ["The moments are spins alone, and a site's is that within a sphere whose radius is about 0.4 of its atom's shortest bond.", "In our tests on five chlorides and bromides, the gap in r²SCAN with a U was up to 1.5 eV too narrow."], "caution": "Some of these results are doubtful; see the notes after them.", "structure": {"cell": {"a": 16.523, "b": 3.974, "c": 7.796, "beta": 94.29}, "sites": [["Cr", "2a", 0, 0, 0], ["Ge", "4i", 0.3352, 0, 0.7067], ["Br", "4i", 0.1525, 0, 0.0117], ["Br", "4i", 0.1498, 0, 0.5231], ["Br", "4i", 0.4921, 0, 0.7562]], "relaxed_in": "r²SCAN+U+rVV10 (U = 1 eV on Cr)", "starting_structure": "a calculated one from the Alexandria database"}, "values": {"magnetic_order": "ferromagnetic", "kind_of_order_is_decided_in_this_method": false, "net_moment_μB_per_formula_unit": 4.0, "magnetisation_T": 0.18, "site_moments_μB": {"Cr": 3.55}, "list_of_orders": [{"order": "spins opposed in none of the Cr–Cr pairs at 3.97 Å, all at 7.80 Å and none at 8.50 Å", "energy_meV_per_magnetic_atom": -0.2}, {"order": "spins opposed in none of the Cr–Cr pairs at 3.97 Å, all at 7.80 Å and all at 8.50 Å", "energy_meV_per_magnetic_atom": -0.1}, {"order": "spins opposed in none of the Cr–Cr pairs at 3.97 Å, all at 7.80 Å and half at 8.50 Å", "energy_meV_per_magnetic_atom": -0.1}, {"order": "spins opposed in none of the Cr–Cr pairs at 3.97 Å, half at 7.80 Å and all at 8.50 Å", "energy_meV_per_magnetic_atom": -0.1}, {"order": "parallel spins", "energy_meV_per_magnetic_atom": 0}, {"order": "spins opposed in all of the Cr–Cr pairs at 3.97 Å, all at 7.80 Å and half at 8.50 Å", "energy_meV_per_magnetic_atom": 10.1}]}, "ground_state": {"method": "r²SCAN+U+rVV10", "program": "dft", "energy_above_hull_meV_per_atom": 46}, "notes_on_the_results": {"notes": ["By their coarse meshes of k-points, the list's energies can be several meV off.", "The crystal's relaxation moved far from the starting structure.", "The magnetic order is undecided, since the lowest states are too close to rank with confidence. One of them has opposed spins and no net moment, and the values are for another.", "No state is clearly lower than this one, of those found from 14 collinear starts. The list's distances and energies, per Cr, are from rougher runs with fewer k-points, on the structure relaxed from parallel spins. With the full k-points, and relaxed only where that promised a gain, the best other state lies 0.1 meV per Cr lower. That is so slight that parallel spins are shown by convention. In the rougher runs, an opposed order at −0.1 meV per Cr has a gap in r²SCAN+U+rVV10 that is 0.14 eV wider than parallel spins'. The list leaves out further states, from −0.1 up.", "The electrons with a U may settle in several states, and this is the lowest that a search found in this cell."]}}